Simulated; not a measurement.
{"formula": "CsGd2CuSeS3", "space_group": "Cmcm", "property": "magnetic ground state among collinear orders", "method": {"name": "r²SCAN+rVV10", "program": "dft", "known_error": "On compounds whose moments are Gd's in our tests, it told rightly whether a magnet has a net moment or is an antiferromagnet in 74 of 88, and gave a net moment to 14 of the 68 antiferromagnets. Its competing phases and elements may have used any of our builds. Put on one zero, their energies agreed within 0.13 meV per atom in nine of ten, but about one magnetic run in fifty ended in another state."}, "notes": ["The moments are spins alone, and a site's is that within a sphere whose radius is about 0.4 of its atom's shortest bond.", "The gap in r²SCAN+rVV10 is typically 20 to 30% too narrow, by our tests."], "caution": "Some of these results are doubtful; see the notes after them.", "values": {"magnetic_order": "antiferromagnetic", "kind_of_order_is_decided_in_this_method": true, "net_moment_μB_per_formula_unit": 0.0, "site_moments_μB": {"Gd": [6.95, -6.95]}, "list_of_orders": [{"order": "the ground state's order (spins opposed in none of the Gd–Gd pairs at 4.06 Å, all at 4.14 Å, all at 4.33 Å, all at 5.21 Å and all at 5.94 Å)", "energy_meV_per_magnetic_atom": -5.1}, {"order": "spins opposed in none of the Gd–Gd pairs at 4.06 Å, all at 4.14 Å, all at 4.33 Å, none at 5.21 Å and all at 5.94 Å", "energy_meV_per_magnetic_atom": -4.6}, {"order": "spins opposed in all of the Gd–Gd pairs at 4.06 Å, half at 4.14 Å, none at 4.33 Å, all at 5.21 Å and all at 5.94 Å", "energy_meV_per_magnetic_atom": -3.9}, {"order": "spins opposed in all of the Gd–Gd pairs at 4.06 Å, half at 4.14 Å, none at 4.33 Å, none at 5.21 Å and all at 5.94 Å", "energy_meV_per_magnetic_atom": -3.5}, {"order": "parallel spins", "energy_meV_per_magnetic_atom": 0}]}, "structure": {"cell": {"a": 4.064, "b": 14.26, "c": 13.893}, "sites": [["Cs", "4c", 0, 0.1014, 0.25], ["Gd", "8f", 0, 0.3608, 0.0624], ["Cu", "4c", 0, 0.829, 0.25], ["Se", "4a", 0, 0, 0], ["S", "4c", 0, 0.4129, 0.25], ["S", "8f", 0, 0.2588, 0.6084]], "relaxed_in": "r²SCAN+rVV10", "starting_structure": "a calculated one from the Open Quantum Materials Database"}, "ground_state": {"method": "r²SCAN+rVV10", "program": "dft", "energy_above_hull_meV_per_atom": 0}, "notes_on_the_results": {"notes": ["By their coarse meshes of k-points, the list's energies can be several meV off.", "Spins are parallel out to 4.06 Å, and opposed in all of the Gd–Gd pairs at 4.14 Å and in all at 4.33 Å. The spins form alternating (001) layers, 1.7 to 5.2 Å apart. The pairs that Se or S bridges at over 140° are Gd–S–Gd at 5.21 Å (148°), all opposed; and Gd–Se–Gd at 5.94 Å (180°), all opposed.", "This is the lowest state found from 13 collinear starts. The list's distances and energies, per Gd, are from rougher runs with fewer k-points, on the structure relaxed from parallel spins. With the full k-points, and relaxed only where that promised a gain, this state lies 4.9 meV per Gd below parallel spins. Relaxing this order promised next to no gain, so its structure is the one to which the parallel start relaxed. The list leaves out further states, from −2.9 up."]}}